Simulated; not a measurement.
{"material": "Ba(110) on ZrC(110) (rock salt structure)", "family": "metal films on conducting carbides and nitrides", "design": {"metal": "Ba(110)", "substrate": "ZrC(110)"}, "interface": "Ba(110) on ZrC(110) (rock salt structure)", "metal_structure": "bcc", "model": "A clean film on a clean face, at 0 K. It is strained to a common cell with at least six of its atoms to a layer, and never to a smaller one or a multiple of that, even where the two lattices match, so it usually meets the face at many different sites. The work of adhesion is the work to part them, or twice the metal's surface energy if that is less. The contact angle follows from it by the Young–Dupré equation.", "method": "r²SCAN+rVV10 with PAW at 450 eV, in the DFT code. The learned potential PET-MAD searched for the face's reconstruction and the film's placing, and DFT relaxed the lowest that it found, with the ceramic's lower half held and the film's outer layers rigid. There is no dipole correction. The ceramic's surface energy is that of the lowest reconstruction that PET-MAD found in short searches of the face's smallest cell and of larger ones, by r²SCAN+rVV10, with its own PAW datasets and a smooth cutoff centred on 390 eV. It was relaxed on the slab's top, and the underside's share was taken off, so that the value is for a slab with it on both faces. A longer search might lower it. Each material's crystal, the ceramic's surface energy, the metal's and an insulator's band edges were calculated once beforehand, and aren't among this design's timed runs. The crystals and edges are from the DFT code, and a surface energy whose method isn't given above is from the DFT code.", "check_against_measurements": {"summary": "The work of adhesion was compared with published wetting, mostly read at second hand (Samsonov 1980, Xiao 1996, Nicholas 1998, Frage 2002, and others). Nearly all is of liquid drops, whose works were divided by 0.78, the median ratio of the liquids' measured tensions to the calculated surface energies. Only six pairs on these crystals were scored, too few for a verdict. Changes between Ag, Cu, Co and Ni on TiN were 0.89 J/m² off, against 1.68 for predicting none. The one change of substrate was 2.7 J/m² off, against a single doubtful angle for Co on ZrN, so the least change is supported only for a change of metal. On TiN and TiC, Ag, Cu, Co and Sn came out 0.5 to 1.2 J/m² too high. Pairs that reacted in the laboratory or were disputed were left out, though some are allowed here, such as Co on TiC. The angle was not scored, and the height is unchecked. Those six are all on the rock salt structure. Two that were found later, Cu on Mo₂C and Ag on Ti₂SnC, were missed by 0.1 and 0.2 J/m². The second was calculated to wet fully, so its value is just twice silver's surface energy. The other structures are unchecked, as are films of Sb, Bi and compounds.", "properties": {"work of adhesion": {"bar": "missed, with an error in a change of 1.30 J/m² where at most 0.45 was allowed, on 4 independent changes where 8 were needed", "least_change_taken_as_resolved": "1.5 J/m²"}}}, "caution": "Some of these results are doubtful; see the notes after them.", "work_of_adhesion_J_per_m2": null, "work_to_part_J_per_m2": null, "work_to_part_before_sides_relax_J_per_m2": null, "work_to_part_by_PET_MAD_J_per_m2": null, "given_back_as_sides_relax_J_per_m2": null, "contact_angle_degrees": null, "metal_surface_energy_J_per_m2": 0.4, "ceramic_surface_energy_mean_of_both_faces_J_per_m2": 3.29, "first_layer_above_highest_ceramic_atom_angstrom": 2.17, "first_layer_to_nearest_ceramic_atom": {"Ba–Zr": {"least_angstrom": 3.53, "mean_angstrom": 3.62, "film_atoms": 8, "film_atoms_near_the_least": 8, "near_means_within_angstrom": 0.35}, "Ba–C": {"least_angstrom": 2.58, "mean_angstrom": 2.65, "film_atoms": 8, "film_atoms_near_the_least": 8, "near_means_within_angstrom": 0.35}}, "in_the_top_angstrom_of_a_cell_of_the_bare_face": "1 C and 1 Zr, for the reconstruction under the film", "area_angstrom2": 140.8, "film_principal_strains": [-0.0041, -0.0041], "angle_as_laid_between_film_shortest_in_plane_bond_and_face_shortest_repeat_degrees": 15.8, "k_mesh": [3, 2, 1], "structure_relaxed_by_PET_MAD": {"cell_angstrom": [[3.326, 9.406, 0.0], [-13.302, 4.703, 0.0], [0.0, 0.0, 30.905]], "elements": ["Zr", "Zr", "Zr", "Zr", "Zr", "Zr", "Zr", "Zr", "Zr", "C", "C", "C", "C", "C", "C", "C", "C", "C", "Zr", "Zr", "Zr", "Zr", "Zr", "Zr", "Zr", "Zr", "Zr", "C", "C", "C", "C", "C", "C", "C", "C", "C", "Zr", "Zr", "Zr", "Zr", "Zr", "Zr", "Zr", "Zr", "Zr", "C", "C", "C", "C", "C", "C", "C", "C", "C", "Zr", "Zr", "Zr", "Zr", "Zr", "Zr", "Zr", "Zr", "Zr", "C", "C", "C", "C", "C", "C", "C", "C", "C", "Zr", "Zr", "Zr", "Zr", "Zr", "Zr", "Zr", "Zr", "Zr", "C", "C", "C", "C", "C", "C", "C", "C", "C", "Ba", "Ba", "Ba", "Ba", "Ba", "Ba", "Ba", "Ba", "Ba", "Ba", "Ba", "Ba", "Ba", "Ba", "Ba", "Ba", "Ba", "Ba", "Ba", "Ba", "Ba", "Ba", "Ba", "Ba", "Ba", "Ba", "Ba", "Ba", "Ba", "Ba", "Ba", "Ba"], "positions_angstrom": [[-8.311, 7.056, 5.546], [-8.311, 11.759, 5.546], [-4.986, 7.056, 5.546], [-4.986, 11.759, 5.546], [-1.66, 7.056, 5.546], [-4.986, 2.353, 5.546], [-11.637, 7.056, 5.546], [1.665, 7.056, 5.546], [-1.66, 2.353, 5.546], [-8.315, 4.703, 5.5], [-8.315, 9.406, 5.5], [-4.989, 4.703, 5.5], [-4.989, 9.406, 5.5], [-1.664, 4.703, 5.5], [-1.664, 9.406, 5.5], [-11.64, 4.703, 5.5], [1.662, 4.703, 5.5], [1.662, 9.406, 5.5], [-9.976, 4.704, 7.051], [-9.976, 9.407, 7.051], [-6.65, 4.704, 7.051], [-6.65, 9.407, 7.051], [-3.324, 4.704, 7.051], [-3.324, 9.407, 7.051], [-13.301, 4.704, 7.051], [0.001, 4.704, 7.051], [0.001, 9.407, 7.051], [-9.975, 7.056, 7.003], [-9.975, 11.759, 7.003], [-6.65, 7.056, 7.003], [-6.65, 11.759, 7.003], [-3.324, 7.056, 7.003], [-6.65, 2.353, 7.003], [0.001, 2.353, 7.003], [0.001, 7.056, 7.003], [-3.324, 2.353, 7.003], [-8.314, 7.054, 8.739], [-8.314, 11.758, 8.739], [-4.988, 7.054, 8.739], [-4.988, 11.758, 8.739], [-1.663, 7.054, 8.739], [-4.988, 2.352, 8.739], [-11.639, 7.054, 8.739], [1.663, 7.054, 8.739], [-1.663, 2.352, 8.739], [-8.314, 4.703, 8.739], [-8.314, 9.406, 8.739], [-4.988, 4.703, 8.739], [-4.988, 9.406, 8.739], [-1.663, 4.703, 8.739], [-1.663, 9.406, 8.739], [-11.639, 4.703, 8.739], [1.663, 4.703, 8.739], [1.663, 9.406, 8.739], [-9.971, 4.704, 10.434], [-9.978, 9.411, 10.453], [-6.658, 4.698, 10.463], [-6.654, 9.402, 10.451], [-3.328, 4.699, 10.454], [-3.322, 9.401, 10.464], [-13.303, 4.704, 10.426], [-0.0, 4.701, 10.449], [-0.008, 9.404, 10.436], [-9.979, 7.059, 10.452], [-9.975, 11.755, 10.444], [-6.657, 7.049, 10.459], [-6.652, 11.751, 10.452], [-3.32, 7.05, 10.459], [-6.652, 2.346, 10.464], [0.002, 2.354, 10.44], [0.004, 7.048, 10.451], [-3.324, 2.35, 10.452], [-8.328, 7.054, 11.933], [-8.312, 11.79, 11.905], [-4.99, 7.044, 11.925], [-4.997, 11.756, 11.932], [-1.652, 7.049, 11.933], [-4.983, 2.337, 11.933], [-11.642, 7.039, 11.902], [1.662, 7.082, 11.905], [-1.662, 2.32, 11.9], [-8.354, 4.704, 12.127], [-8.31, 9.408, 12.117], [-5.006, 4.694, 12.12], [-4.972, 9.399, 12.119], [-1.663, 4.697, 12.113], [-1.625, 9.395, 12.129], [-11.633, 4.712, 11.998], [1.666, 4.709, 12.112], [1.667, 9.407, 12.002], [-7.116, 14.187, 14.339], [-3.466, 14.072, 14.323], [-13.347, 18.8, 14.301], [-12.836, 14.132, 14.365], [-9.949, 9.632, 14.299], [-3.276, 18.772, 14.272], [-16.498, 14.041, 14.34], [-9.982, 18.676, 14.282], [-7.684, 17.853, 18.363], [-5.292, 14.425, 18.524], [-14.475, 20.459, 18.237], [-11.872, 16.789, 18.325], [-9.521, 13.102, 18.097], [-6.858, 9.809, 18.458], [-15.978, 15.786, 18.221], [-13.692, 11.98, 18.231], [-8.594, 15.622, 21.863], [-6.1, 12.095, 21.863], [-15.245, 17.974, 21.863], [-12.751, 14.446, 21.863], [-10.256, 10.919, 21.863], [-4.437, 16.798, 21.863], [-16.908, 13.271, 21.863], [-11.088, 19.15, 21.863], [-7.762, 17.974, 25.405], [-5.268, 14.446, 25.405], [-14.413, 20.325, 25.405], [-11.919, 16.798, 25.405], [-9.425, 13.271, 25.405], [-6.931, 9.744, 25.405], [-16.076, 15.622, 25.405], [-13.582, 12.095, 25.405]]}, "structure_relaxed_by_DFT": {"cell_angstrom": [[3.326, 9.406, 0.0], [-13.302, 4.703, 0.0], [0.0, 0.0, 30.905]], "elements": ["Zr", "Zr", "Zr", "Zr", "Zr", "Zr", "Zr", "Zr", "Zr", "C", "C", "C", "C", "C", "C", "C", "C", "C", "Zr", "Zr", "Zr", "Zr", "Zr", "Zr", "Zr", "Zr", "Zr", "C", "C", "C", "C", "C", "C", "C", "C", "C", "Zr", "Zr", "Zr", "Zr", "Zr", "Zr", "Zr", "Zr", "Zr", "C", "C", "C", "C", "C", "C", "C", "C", "C", "Zr", "Zr", "Zr", "Zr", "Zr", "Zr", "Zr", "Zr", "Zr", "C", "C", "C", "C", "C", "C", "C", "C", "C", "Zr", "Zr", "Zr", "Zr", "Zr", "Zr", "Zr", "Zr", "Zr", "C", "C", "C", "C", "C", "C", "C", "C", "C", "Ba", "Ba", "Ba", "Ba", "Ba", "Ba", "Ba", "Ba", "Ba", "Ba", "Ba", "Ba", "Ba", "Ba", "Ba", "Ba", "Ba", "Ba", "Ba", "Ba", "Ba", "Ba", "Ba", "Ba", "Ba", "Ba", "Ba", "Ba", "Ba", "Ba", "Ba", "Ba"], "positions_angstrom": [[-8.311, 7.056, 5.546], [-8.311, 11.759, 5.546], [-4.986, 7.056, 5.546], [-4.986, 11.759, 5.546], [-1.66, 7.056, 5.546], [-4.986, 2.353, 5.546], [-11.637, 7.056, 5.546], [1.665, 7.056, 5.546], [-1.66, 2.353, 5.546], [-8.315, 4.703, 5.5], [-8.315, 9.406, 5.5], [-4.989, 4.703, 5.5], [-4.989, 9.406, 5.5], [-1.664, 4.703, 5.5], [-1.664, 9.406, 5.5], [-11.64, 4.703, 5.5], [1.662, 4.703, 5.5], [1.662, 9.406, 5.5], [-9.976, 4.704, 7.051], [-9.976, 9.407, 7.051], [-6.65, 4.704, 7.051], [-6.65, 9.407, 7.051], [-3.324, 4.704, 7.051], [-3.324, 9.407, 7.051], [-13.301, 4.704, 7.051], [0.001, 4.704, 7.051], [0.001, 9.407, 7.051], [-9.975, 7.056, 7.003], [-9.975, 11.759, 7.003], [-6.65, 7.056, 7.003], [-6.65, 11.759, 7.003], [-3.324, 7.056, 7.003], [-6.65, 2.353, 7.003], [0.001, 2.353, 7.003], [0.001, 7.056, 7.003], [-3.324, 2.353, 7.003], [-8.314, 7.054, 8.739], [-8.314, 11.758, 8.739], [-4.988, 7.054, 8.739], [-4.988, 11.758, 8.739], [-1.663, 7.054, 8.739], [-4.988, 2.352, 8.739], [-11.639, 7.054, 8.739], [1.663, 7.054, 8.739], [-1.663, 2.352, 8.739], [-8.314, 4.703, 8.739], [-8.314, 9.406, 8.739], [-4.988, 4.703, 8.739], [-4.988, 9.406, 8.739], [-1.663, 4.703, 8.739], [-1.663, 9.406, 8.739], [-11.639, 4.703, 8.739], [1.663, 4.703, 8.739], [1.663, 9.406, 8.739], [-9.98, 4.701, 10.403], [-9.974, 9.41, 10.419], [-6.658, 4.7, 10.419], [-6.646, 9.407, 10.419], [-3.329, 4.699, 10.418], [-3.317, 9.405, 10.421], [-13.301, 4.703, 10.392], [-0.001, 4.7, 10.418], [0.004, 9.406, 10.401], [-9.978, 7.057, 10.444], [-9.974, 11.756, 10.444], [-6.656, 7.052, 10.452], [-6.648, 11.756, 10.445], [-3.321, 7.054, 10.452], [-6.651, 2.35, 10.459], [0.002, 2.354, 10.443], [0.003, 7.052, 10.443], [-3.327, 2.353, 10.444], [-8.337, 7.044, 11.917], [-8.316, 11.785, 11.902], [-4.986, 7.048, 11.908], [-4.996, 11.763, 11.925], [-1.638, 7.06, 11.918], [-4.977, 2.339, 11.925], [-11.644, 7.032, 11.903], [1.67, 7.082, 11.904], [-1.656, 2.326, 11.902], [-8.363, 4.708, 12.111], [-8.303, 9.408, 12.132], [-5.017, 4.702, 12.114], [-4.956, 9.405, 12.118], [-1.668, 4.699, 12.125], [-1.612, 9.4, 12.103], [-11.64, 4.706, 11.991], [1.664, 4.707, 12.141], [1.663, 9.405, 11.986], [-7.318, 14.122, 14.373], [-3.562, 14.118, 14.3], [-13.409, 18.806, 14.276], [-12.622, 14.135, 14.385], [-9.93, 9.486, 14.284], [-3.195, 18.759, 14.267], [-16.364, 14.034, 14.299], [-10.013, 18.775, 14.29], [-7.795, 17.868, 18.256], [-5.337, 14.512, 18.286], [-14.501, 20.482, 18.127], [-11.981, 16.792, 18.118], [-9.558, 13.193, 18.083], [-6.956, 9.873, 18.298], [-16.101, 15.775, 18.121], [-13.681, 12.023, 18.087], [-8.598, 15.626, 21.742], [-6.104, 12.098, 21.742], [-15.249, 17.977, 21.742], [-12.755, 14.45, 21.742], [-10.261, 10.922, 21.742], [-4.441, 16.801, 21.742], [-16.912, 13.274, 21.742], [-11.092, 19.153, 21.742], [-7.766, 17.977, 25.284], [-5.272, 14.45, 25.284], [-14.418, 20.328, 25.284], [-11.923, 16.801, 25.284], [-9.429, 13.274, 25.284], [-6.935, 9.747, 25.284], [-16.08, 15.626, 25.284], [-13.586, 12.098, 25.284]]}, "notes_on_the_results": {"warnings": ["The first layer's atoms have moved sideways against one another by 1.5 Å in rms, so that layer has turned or rearranged under the rest of the film, and the results are for that structure.", "The film wasn't laid on the reconstruction whose surface energy is given, but on a costlier one. On the lower one its height, its structure and any barrier could differ a good deal."], "why_null": "Values of work_of_adhesion_J_per_m2, work_to_part_J_per_m2, work_to_part_before_sides_relax_J_per_m2, work_to_part_by_PET_MAD_J_per_m2, given_back_as_sides_relax_J_per_m2 and contact_angle_degrees that aren't known to be sound are left out."}, "run_times": ["search of a film's placings with PET-MAD (122 atoms): 105 s on 16 vCPUs (Intel Xeon).", "r²SCAN+rVV10 relaxation of a slab, 6 runs (32 to 122 atoms): 17 to 459 s each on 16 vCPUs (AMD EPYC, Intel Xeon)."]}